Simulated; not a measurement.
{"formula": "Ba4Zn3Ge", "space_group": "Pmm2", "property": "relaxed structure and formation energy", "method": {"name": "r²SCAN", "program": "dft", "known_error": "On alloys and other crystals with few anions or none in our tests, it missed measured formation enthalpies by 0.05 eV per atom and volumes by 1.5% on average. Its competing phases and elements may have used any of our builds. Put on one zero, their energies agreed within 0.13 meV per atom in nine of ten, but about one magnetic run in fifty ended in another state."}, "notes": ["The hull is built from a list of measured and predicted phases of these elements, in the same method. Most of those were relaxed by a learned potential and then loosely by DFT, which in a few left the potential's cell as it was.", "The states at the Fermi level are averaged over about 0.1 eV.", "A label such as Ba1 counts that element's sites, in the structure's order.", "The formation energy is relative to bcc Ba, hcp Zn and diamond Ge.", "Our list of phases has no other structure of this formula, so none was compared."], "caution": "Some of these results are doubtful; see the notes after them.", "values": {"formation_energy_eV_per_atom": -0.303, "energy_above_hull_meV_per_atom": 71, "cohesive_energy_eV_per_atom": 2.36, "band_gap_eV": 0.0, "states_at_fermi_level_per_eV_per_atom": 0.71, "unenhanced_sommerfeld_coefficient_mJ_per_K2_per_mol_of_atoms": 1.68, "density_g_per_cm3": 4.81, "volume_Å3_per_atom": 35.34, "magnetic_order": "ferromagnetic", "kind_of_order_is_decided_in_this_method": false, "net_moment_μB_per_formula_unit": 0.38, "dimensions_of_bonding": 3, "is_polar": true, "nearest_neighbours_Å": {"Zn–Zn": 2.58, "Zn–Ge": 2.73, "Ba–Zn": 3.42, "Ba–Ge": 3.47}, "neighbours": {"Ba1": "3 Zn (2 at 3.42 and 1 at 3.84 Å), 4 Ge at 3.49 Å and 6 Ba (2 at 4.10 and 4 at 4.24 Å)", "Ba2": "7 Zn (2 at 3.43, 4 at 3.58 and 1 at 3.90 Å) and 6 Ba (2 at 4.32 and 4 at 4.44 Å)", "Ba3": "2 Ge at 3.47 Å, 5 Zn (4 at 3.51 and 1 at 4.15 Å) and 6 Ba (2 at 4.10 and 4 at 4.44 Å)", "Ba4": "6 Zn (2 at 3.44 and 4 at 3.59 Å), 1 Ge at 3.52 Å and 6 Ba (4 at 4.24 and 2 at 4.32 Å)", "Zn1": "2 Zn at 2.58 Å (126° apart) and 7 Ba (2 at 3.43, 4 at 3.59 and 1 at 3.84 Å)", "Zn2": "2 Ge at 2.73 Å (115° apart) and 7 Ba (2 at 3.42, 4 at 3.51 and 1 at 3.90 Å)", "Zn3": "2 Zn at 2.58 Å (126° apart) and 7 Ba (2 at 3.44, 4 at 3.58 and 1 at 4.15 Å)", "Ge": "2 Zn at 2.73 Å (115° apart) and 7 Ba (2 at 3.47, 4 at 3.49 and 1 at 3.52 Å)"}, "lowest_mixture_of_other_formulas": [{"formula": "Ba2Zn3", "space_group": "Immm", "share_of_atoms": 0.625, "formation_energy_eV_per_atom": -0.215, "structure_is_from": "Alexandria"}, {"formula": "Ba2Ge", "space_group": "Pnma", "share_of_atoms": 0.375, "formation_energy_eV_per_atom": -0.64, "structure_is_from": "the Materials Project"}], "energy_above_that_mixture_meV_per_atom": 71}, "structure": {"cell": {"a": 4.609, "b": 4.89, "c": 12.542}, "sites": [["Ba", "1a", 0, 0, 0], ["Ba", "1b", 0, 0.5, 0.4979], ["Ba", "1c", 0.5, 0, 0.7294], ["Ba", "1d", 0.5, 0.5, 0.2061], ["Zn", "1a", 0, 0, 0.306], ["Zn", "1b", 0, 0.5, 0.809], ["Zn", "1c", 0.5, 0, 0.3989], ["Ge", "1d", 0.5, 0.5, 0.9254]], "relaxed_in": "r²SCAN", "before_relaxation": {"source": "a calculated one from the Alexandria database", "space_group": "Pmm2", "cell": {"a": 4.625, "b": 4.88, "c": 12.701}, "sites": [["Ba", "1a", 0, 0, 0], ["Ba", "1b", 0, 0.5, 0.4991], ["Ba", "1c", 0.5, 0, 0.7268], ["Ba", "1d", 0.5, 0.5, 0.2032], ["Zn", "1a", 0, 0, 0.3003], ["Zn", "1b", 0, 0.5, 0.8084], ["Zn", "1c", 0.5, 0, 0.4036], ["Ge", "1d", 0.5, 0.5, 0.9243]]}}, "notes_on_the_results": {"notes": ["DFT reaches this structure both by itself and after a learned potential has taken the relaxation's first steps. No distortion of lower symmetry was looked for, except any that an order of spins or orbitals brings, so the crystal may be unstable against one.", "The magnetic order is undecided, since no order with opposed spins was tried. DFT often gives a metal weak moments that the real one lacks, so this one's may not be real."]}, "run_times": {"relaxation_and_ground_state": ["The learned potential PET-MAD, first guess at the structure, which DFT may not use (8 atoms): 21 s on 4 vCPUs (Intel Xeon).", "r²SCAN single point, 5 runs (8 atoms): from 14 s (120 k-points, light settings) to 67 s (120 k-points, spin-polarised, light settings) on 4 vCPUs (AMD EPYC), summing to 3.5 min.", "r²SCAN relaxation, 3 runs (8 atoms): from 31 s (336 k-points, 8 steps) to 98 s (336 k-points, spin-polarised, 6 steps) on 16 vCPUs (AMD EPYC), summing to 3.1 min.", "r²SCAN relaxation (8 atoms, 60 k-points, 5 steps): 24 s on 4 vCPUs (AMD EPYC).", "r²SCAN single point with band energies (8 atoms, 336 k-points, bands at 158 k-points, spin-polarised): 53 s on 16 vCPUs (AMD EPYC).", "Together these used 80 vCPU-minutes."]}}